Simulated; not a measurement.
{"formula": "La2RhSn4", "space_group": "Amm2", "property": "optical response and colour of a metal", "method": {"name": "r²SCAN", "program": "dft", "known_error": "In our tests on 21 metals, its reflectance near 633 nm missed the measured one by 4 percentage points in the median, but by 19 to 28 in copper, TiN and AuAl₂, and in an earlier test by 38 in VN."}, "notes": ["The spectrum is that of independent particles, without local fields or spin–orbit coupling. The free electrons' damping isn't calculated, but taken as 0.1 eV. The transitions between bands are smeared by 0.1 eV, and their lifetimes, which would smooth peaks and dips, are left out.", "A reflectance is a flat surface's at normal incidence, and the colour is that of its mirror reflection in daylight. They and ε are means over polarisations. The film is free-standing and has that mean ε, and the sunlight is AM1.5G. The sphere is far smaller than the wavelength, and a value for a range is a mean over photon energy.", "r²SCAN misplaces the f levels of La, so the transitions from or to them are unreliable.", "The lowest plasmon is taken as the first energy at which ε₁ rises through zero with an ε₂ under 2, or under 5 if that zero is sharp. The strongest peak of energy loss can lie far higher. Over 8 eV ε₁ often grazes zero, so the plasmon can be many eV wide, and another zero could have counted. Its energy hasn't been tested against measurement."], "values": {"unscreened_plasma_energy_of_free_electrons_eV": 3.39, "least_unscreened_plasma_energy_over_polarisations_eV": 2.19, "polarisation_of_plasmon_and_onset": "along a", "lowest_plasmon_eV": 12.8, "interband_onset_eV": null, "reflectance_percent": {"450 nm": 45, "550 nm": 46, "633 nm": 51, "650 nm": 51}, "permittivity_at_633_nm": {"ε1": 1.9, "ε2": 19}, "interband_ε2": {"0.5 eV": 41, "0.75 eV": 36, "1 eV": 20, "1.25 eV": 17, "1.5 eV": 20, "2 eV": 18, "3 eV": 14, "5 eV": 8.0}, "colour_CIELAB": {"L*": 74, "a*": 3, "b*": 2, "C*": 3}, "sunlight_absorbed_by_an_opaque_piece_percent": 48, "daylight_through_a_10_nm_film_percent": 29, "width_of_hyperbolic_range_eV": 0.0, "absorption_of_a_small_sphere_in_water_um2_per_um3": {"400 to 700 nm": 15, "700 to 1350 nm": 6.4}, "mean_interband_ε2_from_800_to_2500_nm": 25}, "structure": {"cell": {"a": 4.579, "b": 4.625, "c": 17.911}, "sites": [["La", "2a", 0, 0, 0], ["La", "2b", 0.5, 0, 0.2133], ["Rh", "2a", 0, 0, 0.7951], ["Sn", "2a", 0, 0, 0.366], ["Sn", "2a", 0, 0, 0.6513], ["Sn", "2b", 0.5, 0, 0.5475], ["Sn", "2b", 0.5, 0, 0.8655]], "relaxed_in": "r²SCAN", "starting_structure": "a calculated one, made by putting other elements into a structure from the Materials Project or the Crystallography Open Database and relaxing it with the learned potential PET-OMat"}, "ground_state": {"method": "r²SCAN", "program": "dft", "energy_above_hull_meV_per_atom": 29, "magnetic_order": "none"}, "notes_on_the_results": {"notes": ["The free electrons' plasma energy is 3.39 eV (4.1 along a, 3.6 along b and 2.2 along c). The plasmon is given for light polarised along a, where the crystal conducts best. That polarisation's ε₁ first rises through zero at 1.11 eV, but with an ε₂ of 17 that is too damped to count as a plasmon. The lowest zero that is sharp, or has little loss, is the plasmon at 12.80 eV.", "For light polarised along a, the ε₂ of the transitions between bands is already over 1 at 0.3 eV, the lowest energy that is looked at, so no onset is given. A clear window, in which it stays under 1 just above the plasmon, is looked for only where the plasmon lies under 5 eV.", "The absorption of a small sphere of it in water has no strong, clear peak between 0.5 and 5 eV, but rises to 66 μm² per μm³ by 5 eV. The sphere's plasmon needs ε₁ near −3.5 and a small ε₂.", "From 3.19 eV to 4.34 eV, ε₁ is negative for one polarisation and positive for another, and that is the widest of several such stretches. But to count as hyperbolic it has to be larger in size than ε₂ in both, and no such range is 0.05 eV wide. Within that stretch it comes nearest at 3.26 eV, where ε is −1.9 + 17i along a, 1.5 + 13i along b and 0.46 + 12i along c.", "The remaining notes are on the crystal's structure and ground state.", "The crystal lies 29 meV per atom above another structure of this formula, one built by analogy in space group Pnma."]}, "run_times": {"this_property": ["r²SCAN single point with independent-particle optics (7 atoms, 320 k-points, 160-point k-mesh for the optics, 131 bands, k·p interpolation between the k-points): 2.2 min on 4 vCPUs (AMD EPYC)."]}}